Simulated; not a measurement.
{"formula": "Zr2CdIn", "space_group": "Cmmm", "property": "Bader charges", "method": {"name": "r²SCAN, with Bader's analysis of the density", "program": "our DFT code", "known_error": "In our tests on over 100 crystals, our DFT code's and VASP's mean charges of an element differed by 0.01 e in the median, and by about 0.3 e at most, in perchlorates, where our DFT code's match a calculation with all the electrons."}, "notes": ["A Bader charge is not an oxidation state: in a salt it's usually smaller, and in an alloy it also counts how the atoms share the space.", "Our own script averages the atoms' charges, and gives any maximum of the density on a bond between two like atoms of a non-metal or metalloid to those atoms.", "Electrons between the atoms, as in an electride, count as an atom's unless the density has a maximum there."], "structure": {"cell": {"a": 6.284, "b": 8.736, "c": 3.154}, "sites": [["Zr", "4e", 0.25, 0.25, 0], ["Cd", "2c", 0.5, 0, 0.5], ["In", "2d", 0, 0, 0.5]], "relaxed_in": "r²SCAN", "starting_structure": "a calculated one from the Alexandria database"}, "values": {"mean_charges_e": {"Zr": 0.9, "Cd": -0.85, "In": -0.95}, "mean_basin_volumes_Å3": {"Zr": 18.4, "Cd": 24.0, "In": 25.7}}, "ground_state": {"method": "r²SCAN", "program": "our DFT code", "energy_above_hull_meV_per_atom": 0, "magnetic_order": "none"}, "run_times": {"this_property": ["Our DFT code, r²SCAN single point with Bader charges (4 atoms, 2,496 k-points): 14 s on 4 vCPUs (AMD EPYC)."]}}